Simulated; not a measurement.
{"formula": "Cu5AgAu6", "space_group": "Immm", "property": "band gap", "method": {"name": "HSE06, without phonons or spin–orbit coupling", "program": "dft", "known_error": "In our tests HSE06 closed several narrow gaps, of up to 0.3 eV, and an optical one of 0.75 eV. A zero can also be false where the real crystal has a lower symmetry."}, "values": {"band_gap_eV": 0.0, "band_gap_with_spin_orbit_eV": null}, "structure": {"cell": {"a": 4.061, "b": 7.316, "c": 12.136}, "sites": [["Cu", "2a", 0, 0, 0], ["Cu", "4i", 0, 0, 0.3374], ["Cu", "4j", 0.5, 0, 0.1739], ["Ag", "2d", 0.5, 0, 0.5], ["Au", "4h", 0, 0.269, 0.5], ["Au", "8l", 0, 0.2385, 0.1693]], "relaxed_in": "r²SCAN", "starting_structure": "a calculated one from the Alexandria database"}, "ground_state": {"method": "r²SCAN", "program": "dft", "energy_above_hull_meV_per_atom": 16, "band_gap_eV": 0.0, "band_gap_with_spin_orbit_eV": 0.0, "magnetic_order": "none"}, "notes_on_the_results": {"notes": ["HSE06 with spin–orbit coupling wasn't run, since so plain a metal would have no gap with it either."]}, "run_times": {"this_property": ["HSE06 single point with band energies (12 atoms, 135 k-points, bands at 13 k-points): 93 s on 16 vCPUs (Intel Xeon)."]}}